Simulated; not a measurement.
{"formula": "Sr3SeS2", "space_group": "P-3m1", "property": "Seebeck coefficient against doping and temperature", "of": {"carriers": "electrons"}, "method": {"name": "Boltzmann equation at a constant relaxation time, on HSE06's bands with spin–orbit coupling, as our own script fitted them to its levels and r²SCAN's", "program": "The DFT code and BoltzTraP2 26.3.1", "known_error": "In our only tests with gaps over 1 eV in r²SCAN, on three oxides and TiCoSb, whose gaps reach 2.2 eV, it fell short of all 14 measured coefficients, typically by a third. Our checks add no k-points between the lines that a note describes, so a value can occasionally be off by several times what they show, above all where many bands cross near an edge, as in a supercell."}, "notes": ["Each mass is that of one parabolic band with as many electrons and the same conductivity or Seebeck coefficient.", "The values without an axis are for grains of all orientations side by side.", "While one sign of carrier conducts, the coefficient depends on how the relaxation time changes with energy, and not on its length. The second set of values has scattering in proportion to the density of states, which in doped crystals missed measurements by more, nearly always falling short, and sometimes had the wrong sign.", "The highest power factor is sought among the dopings of 10¹⁷ to 10²¹ per cm³ that give the coefficient the carriers' own sign, and leave the Fermi level within 0.5 eV of the gap.", "Doping only moves the Fermi level in the static crystal's bands, which is crude at 10²¹ per cm³. Phonon drag and polarons are left out, and whether the crystal can be so doped or so heated isn't calculated.", "The remaining notes are on the crystal's structure and ground state.", "The gap in r²SCAN+rVV10 is typically 20 to 30% too narrow, by our tests."], "structure": {"cell": {"a": 4.306, "c": 10.556}, "sites": [["Sr", "1a", 0, 0, 0], ["Sr", "2d", "1/3", "2/3", 0.3259], ["Se", "1b", 0, 0, 0.5], ["S", "2d", "1/3", "2/3", 0.837]], "relaxed_in": "r²SCAN+rVV10", "starting_structure": "a calculated one from the Open Quantum Materials Database"}, "values": {"net_doping_per_cm3": [1e+18, 1e+19, 1e+20, 1e+21], "seebeck_coefficient_microvolt_per_K": {"300 K": [-493, -297, -122, -30], "600 K": [-582, -384, -195, -60], "900 K": [-634, -436, -243, -86]}, "seebeck_coefficient_with_scattering_by_density_of_states_microvolt_per_K": {"300 K": [-450, -256, -91, -18], "600 K": [-537, -340, -155, -37], "900 K": [-588, -390, -200, -56]}, "seebeck_coefficient_by_axis_microvolt_per_K": {"a": {"300 K": [-493, -297, -122, -30], "600 K": [-582, -384, -195, -60], "900 K": [-635, -437, -244, -87]}, "c": {"300 K": [-493, -297, -122, -30], "600 K": [-581, -384, -195, -59], "900 K": [-634, -436, -243, -85]}}, "conductivity_over_relaxation_time_1e18_per_ohm_m_s": {"300 K": [0.069, 0.69, 6.9, 64], "600 K": [0.068, 0.68, 6.8, 63], "900 K": [0.067, 0.67, 6.7, 63]}, "conductivity_over_relaxation_time_by_axis_1e18_per_ohm_m_s": {"a": {"300 K": [0.07, 0.7, 6.9, 64], "600 K": [0.069, 0.68, 6.8, 64], "900 K": [0.067, 0.67, 6.7, 63]}, "c": {"300 K": [0.069, 0.69, 6.9, 63], "600 K": [0.068, 0.68, 6.7, 63], "900 K": [0.067, 0.67, 6.6, 62]}}, "fermi_level_above_the_conduction_band_bottom_eV": {"300 K": [-0.08, -0.02, 0.07, 0.35], "600 K": [-0.22, -0.1, 0.04, 0.35], "900 K": [-0.38, -0.2, 0.0, 0.34]}, "conductivity_mass_in_electron_masses": {"300 K": [0.41, 0.41, 0.41, 0.44], "600 K": [0.41, 0.41, 0.42, 0.44], "900 K": [0.42, 0.42, 0.42, 0.45]}, "seebeck_mass_in_electron_masses": {"300 K": [0.99, 0.99, 0.99, 1.0], "600 K": [0.99, 0.99, 0.99, 1.0], "900 K": [0.99, 0.99, 0.99, 1.0]}, "highest_power_factor_over_relaxation_time_1e10_W_per_m_K2_s": {"300 K": 10, "600 K": 28, "900 K": 51}, "doping_at_that_power_factor_per_cm3": {"300 K": 8e+19, "600 K": 2e+20, "900 K": 4e+20}, "seebeck_coefficient_at_that_power_factor_microvolt_per_K": {"300 K": -134, "600 K": -135, "900 K": -135}, "gap_of_these_bands_eV": 3.09}, "ground_state": {"method": "r²SCAN+rVV10", "program": "dft", "energy_above_hull_meV_per_atom": 5, "magnetic_order": "none"}, "notes_on_the_results": {"notes": ["The bands are r²SCAN's, corrected by a fit to HSE06's own levels at 55 k-points. Near the edges the fit misses a point that is left out of it by about 1 meV, on average.", "The bands have a gap of 3.09 eV, against a gap of 2.61 eV in r²SCAN with spin–orbit coupling.", "Within 0.3 eV of their bottom, the conduction bands have minima at M (3 valleys). Valleys with a barrier of under 15 meV between them count as one. Where two bands cross, the interpolation can make the crossing look like a valley.", "The sums count the calculated bands' states within 1.2 eV of the band edges, with BoltzTraP2's limit on the Fermi function's argument (fd._FD_XMAX) set to 60. For the second set, our script finds the mean squared velocity at each energy in bins of 0.005 meV, on up to eight randomly shifted k-meshes.", "BoltzTraP2 interpolated the bands from 459 k-points that symmetry leaves distinct, and misses further points near the edges by about 1 meV. The crystal's lattice planes lie up to 10.6 Å apart, so each k-point near a band edge was put on a line of 12 across the zone, at right angles to those planes. As a check, the sums were repeated with lines of half as many, and with a Fourier series that is smoother from one line to the next, each time with other random shifts. That changes the given tables of Seebeck coefficients and conductivities by 3% or less, with a coefficient's size taken as at least 86 μV/K and at most 500."]}, "run_times": {"this_property": ["r²SCAN single point, 2 runs (6 atoms): 6 s (81 k-points) and 8 s (243 k-points) on 4 vCPUs (AMD EPYC).", "r²SCAN single point with band energies, 2 runs (6 atoms, 81 k-points): 6 s (bands at 11 k-points) and 9 s (bands at 58 k-points) on 4 vCPUs (AMD EPYC).", "r²SCAN+SOC single point with band energies, 3 runs (6 atoms, 81 k-points): from 9 s (bands at 31 k-points) to 16 s (bands at 110 k-points) on 16 vCPUs (AMD EPYC), summing to 37 s.", "r²SCAN+SOC single point with band energies (6 atoms, 81 k-points, bands at 7 k-points): 9 s on 4 vCPUs (AMD EPYC).", "Gaussian-process model of a hybrid's correction to the bands, 3 runs: 1 s each on 4 vCPUs (AMD EPYC), summing to 3 s.", "HSE06+SOC single point with band energies, 2 runs (6 atoms, 36 k-points, light settings): 66 s (bands at 20 k-points) and 85 s (bands at 28 k-points) on 16 vCPUs (AMD EPYC).", "r²SCAN+SOC single point with band energies, 2 runs (6 atoms, 81 k-points): 42 s (bands at 137 k-points) and 42 s (bands at 136 k-points) on 16 vCPUs (Intel Xeon).", "BoltzTraP2, band interpolation and Boltzmann transport, 3 runs (6 atoms, 7 bands): from 17 s (360 irreducible k-points) to 20 s (459 irreducible k-points) on 4 vCPUs (AMD EPYC), summing to 55 s.", "BoltzTraP2, band interpolation and search for valleys (6 atoms, 7 bands, 192 irreducible k-points): 4 s on 4 vCPUs (AMD EPYC).", "Together these used 79 vCPU-minutes."]}}